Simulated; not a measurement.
{"material": "amorphous SiO₂/largely crystalline HfO₂ with an oxide layer of 75% Mg and 25% Ba", "family": "dipole layers between amorphous silica and largely crystalline hafnia", "design": {"dopant": "Mg", "codopant": "Ba", "share": 25}, "added_cations_1e14_per_cm2": {"Ba": 1.81, "Mg": 5.44}, "method": "Learned potentials made this structure. NEP89 quenched the two films, and PET-MAD relaxed them, and then, with every mass set to 25 u, melted the middle of the stack at 5000 K, held it at 3200 K for 4.5 ps, cooled it to 1400 K in 9 ps and then to 100 K, and relaxed it. r²SCAN at 500 eV (PAW, Γ point, dipole correction) then relaxed it for up to 12 steps, towards 0.12 eV/Å. Atoms tagged 0 stayed where the potentials put them, and those tagged 2 moved as one body. The undoped stacks' and crystalline oxides' values were calculated beforehand in the DFT code, with the same PAW files. A threshold shift is the vacuum step of a blank, which is the same stack with a layer of HfO₂, less this stack's.", "check_against_measurements": "This method missed its check: for six elements, differences between mean shifts were 0.32 V off, where 0.25 was allowed and predicting no change gives 0.44. That supports a large change's direction, and not its size. The other quantities are unchecked. No measured shift was compared for Ba.", "limits": "There is no silicon channel, gate metal or fixed charge, and the layer was put at the interface by hand. The potentials have no explicit long-range electrostatics. PET-MAD's energies favour large dipoles more than r²SCAN's do, so it probably exaggerates differences between layers. The slab's free faces can set its gap. The melt's height is fixed by an assumed volume for each oxide, which the added thickness mostly repeats.", "note": "This is one small glass. Its step scatters from glass to glass by 0.6 to 1.2 V, depending on the layer, so only the mean of many is a prediction. A state's shares are as the DFT code divides it among the atoms, and another division would give other shares.", "zero_of_the_shifts": "The blank only adds HfO₂ to HfO₂, which should shift nothing, yet its vacuum step lies 0.26 ± 0.05 V from that of the stack with no layer, for an unknown cause. So the zero of these shifts is unsure by about that much, and those from the blank were mostly more negative than the measured ones.", "threshold_shift_of_all_cells_V": {"mean": -0.705, "standard_error": 0.079, "cells": 128, "mean_from_the_stack_with_no_layer": -0.441}, "r2SCAN": {"vacuum_step_hafnia_less_silica_eV": 0.204, "slab_gap_eV": 3.794, "highest_filled_state_shares": {"Si": 0.01, "O": 0.93, "Hf": 0.02, "Mg": 0.02, "Ba": 0.02}, "lowest_empty_state_shares": {"Si": 0.22, "O": 0.69, "Hf": 0.01, "Mg": 0.07, "Ba": 0.01}, "threshold_shift_V": -1.6, "largest_force_left_eV_per_angstrom": 0.724, "dopants": {"Ba": {"effective_coordination_number": 7.03, "oxygen_bond_angstrom": 2.78, "share_of_its_oxygens_on_Si": 0.79, "share_of_its_oxygens_on_Hf": 0.36}, "Mg": {"effective_coordination_number": 4.24, "oxygen_bond_angstrom": 2.005, "share_of_its_oxygens_on_Si": 0.38, "share_of_its_oxygens_on_Hf": 0.62}}, "Si_O_Si_bridges": 42, "oxygens_on_one_Si": 12, "O_O_bonds": 0}, "structure_from_the_learned_potentials": {"cell_angstrom": [10.5, 10.5, 28.0], "elements": "Si O O Si O O O O O O O O O O Si O O O O Si O Si O Si O O O Si O O Si O Si Si O O O O O Si O O Si Si Si Si Si O O O O O O Si Si O O O Si Si Si Si O O O O O O Si Si O O O O Hf O O Hf Hf O O Hf O O O O O Hf Hf O O Hf Hf O O Hf O O O O O Hf O O O Hf Hf Hf O O Hf O O O Hf O O O O O O O O Hf O Hf Hf Hf Hf O O O O O O O O Hf Hf Hf Hf O O O Mg Mg Mg Ba O O O Mg O Mg O O Mg Ba O O", "tags": "1001111100110100100000001010110110011001000101000001100100111100111110012212212222211111122211212111212122211212122211221122112121112212122211111111111111111111", "positions_angstrom": [[5.797, 4.862, 9.623], [6.033, 1.217, 6.155], [3.886, 8.082, 8.471], [3.214, 3.507, 10.822], [0.931, 0.667, 12.208], [0.642, 6.383, 11.806], [0.063, 0.656, 9.048], [8.752, 4.684, 11.522], [4.447, 2.524, 7.882], [1.002, 2.716, 5.118], [4.245, 4.117, 14.421], [8.312, 2.066, 11.268], [8.086, 0.843, 7.841], [1.682, 7.461, 9.689], [3.244, 1.565, 8.411], [6.092, 9.52, 7.687], [2.138, 4.687, 10.524], [9.304, 9.105, 7.89], [6.905, 5.936, 5.884], [1.547, 9.244, 5.722], [5.449, 5.414, 8.134], [9.769, 4.477, 8.351], [0.288, 3.91, 7.251], [2.596, 6.413, 5.845], [6.555, 0.245, 11.936], [10.462, 9.365, 5.443], [8.474, 10.112, 10.232], [6.982, 0.121, 6.857], [6.58, 8.126, 12.022], [4.579, 4.045, 10.248], [2.14, 1.703, 5.733], [9.397, 3.269, 9.321], [5.944, 6.563, 12.202], [4.805, 9.402, 8.658], [7.857, 9.764, 5.789], [7.013, 3.815, 9.647], [6.885, 5.79, 13.235], [8.753, 5.523, 7.661], [1.642, 5.239, 5.247], [3.989, 2.656, 13.817], [5.622, 3.816, 5.982], [9.032, 7.354, 5.826], [8.516, 5.862, 6.097], [8.084, 0.516, 11.587], [4.952, 2.414, 6.331], [0.033, 10.252, 13.125], [9.152, 8.893, 6.255], [4.192, 6.049, 5.826], [2.104, 0.169, 5.181], [2.278, 7.878, 5.14], [9.487, 4.816, 5.236], [2.722, 2.146, 9.88], [10.013, 6.494, 14.196], [5.515, 5.344, 6.498], [2.284, 7.912, 8.222], [5.226, 9.463, 10.189], [2.138, 6.531, 7.4], [2.01, 1.713, 7.369], [9.172, 0.022, 8.762], [0.557, 7.245, 13.243], [1.218, 6.01, 10.344], [8.329, 3.511, 10.56], [3.814, 0.082, 8.249], [1.738, 9.137, 7.326], [0.0, 5.58, 9.36], [8.945, 0.096, 12.875], [6.201, 6.099, 10.596], [5.167, 1.626, 13.888], [5.615, 9.45, 11.766], [0.465, 4.179, 5.661], [3.65, 2.209, 5.384], [4.394, 9.423, 12.768], [7.122, 10.13, 22.815], [1.874, 3.119, 22.833], [9.536, 10.271, 16.604], [1.874, 10.124, 22.82], [4.317, 6.616, 22.882], [2.202, 0.491, 15.667], [5.746, 3.12, 21.341], [9.561, 3.123, 22.879], [7.121, 3.127, 22.809], [0.501, 10.125, 21.349], [9.563, 6.627, 22.872], [2.001, 7.29, 13.971], [0.493, 8.512, 17.12], [0.662, 1.106, 16.974], [3.543, 8.738, 18.383], [7.318, 5.23, 18.319], [1.304, 4.831, 18.685], [1.874, 6.627, 22.831], [4.317, 3.114, 22.876], [0.503, 3.126, 21.358], [3.902, 7.995, 14.081], [0.469, 3.036, 19.244], [9.886, 4.874, 21.063], [4.427, 4.746, 18.611], [1.91, 8.372, 20.869], [0.987, 10.158, 19.26], [6.266, 8.623, 17.237], [5.675, 4.824, 17.11], [7.158, 8.374, 20.864], [1.73, 8.34, 18.747], [9.884, 8.376, 21.057], [0.616, 6.662, 19.264], [1.913, 4.877, 20.876], [8.416, 8.375, 22.446], [3.166, 1.367, 22.454], [7.042, 1.537, 18.61], [3.16, 0.822, 17.43], [7.16, 4.882, 20.86], [1.756, 1.526, 18.711], [4.317, 10.117, 22.879], [8.47, 10.484, 18.279], [9.563, 10.125, 22.872], [8.413, 1.374, 22.443], [7.157, 1.375, 20.857], [8.475, 6.956, 18.44], [5.771, 6.235, 19.244], [9.885, 1.378, 21.059], [4.63, 1.368, 21.058], [5.989, 1.142, 16.978], [5.274, 7.043, 15.052], [4.635, 4.871, 21.066], [3.166, 8.366, 22.455], [5.774, 3.172, 19.25], [4.834, 9.897, 17.467], [8.413, 4.874, 22.446], [8.853, 3.346, 15.986], [5.747, 10.12, 21.346], [0.153, 5.071, 17.025], [8.131, 3.326, 18.016], [2.652, 2.068, 14.633], [1.91, 1.379, 20.869], [4.633, 8.368, 21.064], [7.246, 3.532, 14.939], [7.123, 6.626, 22.825], [8.544, 1.327, 15.802], [0.504, 6.625, 21.354], [5.752, 6.621, 21.352], [3.169, 4.868, 22.459], [9.661, 6.925, 16.824], [3.59, 9.518, 15.517], [5.889, 10.322, 19.23], [8.015, 5.714, 16.298], [0.928, 1.36, 10.513], [8.694, 4.947, 13.502], [6.566, 1.682, 15.167], [8.714, 7.358, 10.553], [0.443, 10.291, 14.705], [2.885, 5.941, 18.109], [8.697, 8.516, 15.925], [6.946, 7.578, 15.835], [2.857, 3.371, 18.484], [5.864, 5.011, 15.037], [4.39, 6.69, 12.496], [0.062, 8.669, 12.64], [7.412, 8.72, 18.853], [1.763, 4.678, 14.956], [9.976, 3.763, 14.479], [3.27, 2.946, 12.296]]}, "structure_after_r2SCAN": {"cell_angstrom": [10.5, 10.5, 28.0], "elements": "Si O O Si O O O O O O O O O O Si O O O O Si O Si O Si O O O Si O O Si O Si Si O O O O O Si O O Si Si Si Si Si O O O O O O Si Si O O O Si Si Si Si O O O O O O Si Si O O O O Hf O O Hf Hf O O Hf O O O O O Hf Hf O O Hf Hf O O Hf O O O O O Hf O O O Hf Hf Hf O O Hf O O O Hf O O O O O O O O Hf O Hf Hf Hf Hf O O O O O O O O Hf Hf Hf Hf O O O Mg Mg Mg Ba O O O Mg O Mg O O Mg Ba O O", "tags": "1001111100110100100000001010110110011001000101000001100100111100111110012212212222211111122211212111212122211212122211221122112121112212122211111111111111111111", "positions_angstrom": [[5.667, 4.831, 9.622], [6.033, 1.217, 6.155], [3.886, 8.082, 8.471], [3.064, 3.537, 10.716], [1.023, 0.289, 12.451], [0.578, 6.343, 11.728], [-0.05, 0.57, 9.356], [8.531, 4.533, 11.55], [4.447, 2.524, 7.882], [1.002, 2.716, 5.118], [3.796, 4.273, 14.231], [7.874, 1.986, 10.985], [8.086, 0.843, 7.841], [1.63, 7.526, 9.661], [3.244, 1.565, 8.411], [6.092, 9.52, 7.687], [2.169, 4.792, 10.247], [9.304, 9.105, 7.89], [6.905, 5.936, 5.884], [1.547, 9.244, 5.722], [5.449, 5.414, 8.134], [9.769, 4.477, 8.351], [0.288, 3.91, 7.251], [2.596, 6.413, 5.845], [6.439, 0.129, 12.083], [10.462, 9.365, 5.443], [8.218, 9.99, 10.169], [6.982, 0.121, 6.857], [6.259, 8.044, 12.112], [4.548, 3.877, 10.277], [2.14, 1.703, 5.733], [9.341, 3.276, 9.299], [5.502, 6.53, 12.182], [4.805, 9.402, 8.658], [7.857, 9.764, 5.789], [6.966, 3.922, 9.491], [6.396, 5.647, 13.162], [8.753, 5.523, 7.661], [1.642, 5.239, 5.247], [3.53, 2.8, 13.688], [5.622, 3.816, 5.982], [9.032, 7.354, 5.826], [8.516, 5.862, 6.097], [7.869, 0.472, 11.467], [4.952, 2.414, 6.331], [-0.222, 10.087, 13.11], [9.152, 8.893, 6.255], [4.192, 6.049, 5.826], [2.104, 0.169, 5.181], [2.278, 7.878, 5.14], [9.487, 4.816, 5.236], [2.663, 2.103, 9.848], [9.525, 6.283, 13.829], [5.515, 5.344, 6.498], [2.284, 7.912, 8.222], [5.211, 9.502, 10.179], [2.138, 6.531, 7.4], [2.01, 1.713, 7.369], [9.098, -0.034, 8.83], [0.163, 7.121, 13.133], [1.174, 6.064, 10.274], [8.184, 3.455, 10.457], [3.814, 0.082, 8.249], [1.738, 9.137, 7.326], [-0.065, 5.606, 9.344], [8.902, 0.295, 12.662], [5.901, 6.092, 10.593], [4.741, 1.807, 13.644], [5.418, 9.423, 11.79], [0.465, 4.179, 5.661], [3.65, 2.209, 5.384], [4.073, 9.502, 12.616], [6.196, 10.2, 22.566], [0.948, 3.188, 22.584], [8.882, 10.208, 16.577], [0.948, 10.193, 22.572], [3.392, 6.686, 22.633], [1.583, 0.632, 15.418], [4.821, 3.189, 21.092], [8.636, 3.192, 22.63], [6.196, 3.196, 22.56], [-0.424, 10.194, 21.1], [8.637, 6.696, 22.624], [1.511, 7.306, 13.986], [-0.26, 8.492, 16.957], [-0.148, 1.422, 16.695], [2.744, 8.762, 18.058], [6.478, 5.194, 18.146], [0.489, 4.851, 18.496], [0.948, 6.696, 22.582], [3.392, 3.183, 22.628], [-0.422, 3.195, 21.109], [3.38, 8.094, 13.869], [-0.41, 3.086, 18.998], [8.961, 4.943, 20.814], [3.606, 4.79, 18.316], [0.984, 8.441, 20.62], [0.101, 10.232, 18.951], [5.493, 8.686, 17.045], [4.886, 4.777, 16.868], [6.232, 8.443, 20.615], [0.958, 8.428, 18.534], [8.959, 8.445, 20.808], [-0.22, 6.717, 18.954], [0.987, 4.946, 20.627], [7.49, 8.444, 22.197], [2.24, 1.436, 22.205], [6.234, 1.596, 18.402], [2.34, 0.851, 17.242], [6.234, 4.951, 20.611], [0.922, 1.611, 18.485], [3.391, 10.186, 22.63], [7.675, 10.508, 18.145], [8.637, 10.194, 22.623], [7.487, 1.444, 22.194], [6.231, 1.444, 20.608], [7.629, 6.929, 18.496], [4.87, 6.265, 18.979], [8.96, 1.447, 20.81], [3.704, 1.437, 20.809], [5.251, 1.204, 16.733], [4.706, 7.134, 14.806], [3.71, 4.94, 20.818], [2.24, 8.436, 22.206], [4.951, 3.245, 19.002], [4.079, 9.968, 17.207], [7.488, 4.943, 22.197], [8.6, 3.044, 15.981], [4.822, 10.189, 21.098], [-0.762, 4.982, 16.89], [7.363, 3.297, 17.81], [2.219, 2.236, 14.544], [0.984, 1.448, 20.62], [3.708, 8.437, 20.815], [7.008, 3.563, 14.9], [6.198, 6.695, 22.576], [7.901, 1.141, 15.591], [-0.422, 6.694, 21.106], [4.827, 6.69, 21.103], [2.243, 4.937, 22.21], [8.855, 6.902, 16.957], [2.978, 9.688, 15.244], [5.008, 10.402, 19.001], [7.139, 5.941, 16.253], [1.12, 1.058, 10.746], [8.235, 4.686, 13.542], [6.073, 1.779, 14.999], [8.432, 7.118, 10.767], [-0.097, 10.146, 14.716], [2.02, 5.858, 17.653], [8.023, 8.512, 15.892], [6.287, 7.682, 15.69], [2.033, 3.388, 18.353], [5.48, 5.022, 14.946], [3.924, 6.765, 12.278], [-0.402, 8.543, 12.559], [6.577, 8.772, 18.676], [1.322, 4.771, 15.0], [9.663, 3.547, 14.472], [2.759, 3.008, 12.177]]}, "run_times": ["melt and quench of 2 cells with the learned potential PET-MAD, 64 runs (160 atoms): 1,922 to 4,741 s each on 4 vCPUs (AMD EPYC, Intel Xeon).", "r²SCAN relaxation, 128 runs (160 atoms): 96 to 1,049 s each on 16 vCPUs (AMD EPYC, Intel Xeon).", "HSE06 single point, 4 runs (160 atoms): 416 to 700 s each on 16 vCPUs (AMD EPYC, Intel Xeon)."]}